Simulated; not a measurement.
{"formula": "HfCoSb", "space_group": "F-43m", "property": "band gap", "method": {"name": "HSE06, without phonons or spin–orbit coupling, but for the values that name the coupling", "program": "dft", "known_error": "In our tests on eight compounds of Cr, Fe, Co or Ni without moments, HSE06's gap was always wider than the measured one, by 0.5 to 2.3 eV, about as much as it lay above plain r²SCAN's."}, "notes": ["HSE06's band edges were sought on its k-mesh, at points where the ground state's bands lie at or near their edges, and where its own levels pointed to a narrower gap. So a place that symmetry doesn't fix is usually taken from those bands, and is only rough.", "The change that spin–orbit coupling makes to the gap is from HSE06 made self-consistent with it.", "Coordinates of k are in the reciprocal axes of the conventional cell."], "values": {"band_gap_eV": 1.48, "gap_type": "indirect", "valence_top_at": "Γ", "conduction_bottom_at": "X", "least_direct_gap_eV": 2.49, "least_direct_gap_at": "near k = (0.29, 0, 0)", "band_gap_with_spin_orbit_eV": 1.44, "least_direct_gap_with_spin_orbit_eV": 2.43}, "structure": {"cell": {"a": 6.028}, "sites": [["Hf", "4a", 0, 0, 0], ["Co", "4c", 0.25, 0.25, 0.25], ["Sb", "4b", 0.5, 0.5, 0.5]], "relaxed_in": "r²SCAN", "starting_structure": "a calculated one from the Open Quantum Materials Database"}, "ground_state": {"method": "r²SCAN", "program": "dft", "energy_above_hull_meV_per_atom": 0, "band_gap_eV": 1.3, "band_gap_with_spin_orbit_eV": 1.27, "magnetic_order": "none"}, "run_times": {"this_property": ["HSE06 single point with band energies, 2 runs (3 atoms): 9 s (4×4×4 k-mesh, bands at 1 k-point) and 12 s (7×7×7 k-mesh, bands at 4 k-points) on 16 vCPUs (AMD EPYC).", "HSE06+SOC single point with band energies (3 atoms, 4×4×4 k-mesh, bands at 1 k-point): 18 s on 16 vCPUs (AMD EPYC).", "Together these used 10 vCPU-minutes."]}}